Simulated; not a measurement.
{"formula": "Sr2ErMoO6", "space_group": "P2_1/c", "property": "infrared spectrum", "method": {"name": "r²SCAN+U (U = 2.7 eV on Mo), from the harmonic vibrations at Γ and the Born charges, with those charges from Berry phases, and with the electronic permittivity in HSE06", "program": "our DFT code", "known_error": "In our tests of r²SCAN on 200 measured infrared and Raman lines of 41 crystals, half of the frequencies were within 1.6% and nine in ten within 7%, soft ones worst, but no intensity was compared with a measurement; none of those tests used our PAW files with 4f in the core or was on a magnet."}, "notes": ["In our tests HSE06's electronic permittivity was 5% below the measured one in MnO, and 7 to 25% below PBEsol+U's in four oxides.", "By symmetry, the optical modes are 12Ag + 12Bg, seen in Raman spectra alone; and 17Au + 16Bu, seen in infrared spectra alone.", "Only a few kinds of bond are examined in naming a mode's motion, so it may also stretch others.", "The lines are at their harmonic, transverse frequencies. Stability away from Γ wasn't calculated. Intensities are areas, averaged over directions and for a mole of the formula as it's written. A relative one has the largest as 100, and is null where symmetry forbids the line. Brackets give the direction of the field that is absorbed. Only the main shares of the kinetic energy are given.", "The remaining notes are on the crystal's structure and ground state.", "Er is calculated as trivalent, with its 4f electrons held in the core, so their moment and levels are left out. Its PAW file is pslibrary's, regenerated with an added f projector that was set by agreement with VASP.", "The gap in r²SCAN+U may be too narrow, but a U on Mo or W can also open a gap in a crystal that is really a metal.", "r²SCAN+U can choose the wrong magnetic order, or give one to a crystal that really has none.", "A U can give moments to a compound with one d electron that really has none, as it does the metal SrVO₃, and VO₂, whose ions really pair."], "structure": {"cell": {"a": 5.75, "b": 5.797, "c": 10.004, "beta": 124.53}, "sites": [["Sr", "4e", 0.2561, 0.0351, 0.7522], ["Er", "2a", 0, 0, 0], ["Mo", "2d", 0.5, 0, 0.5], ["O", "4e", 0.1916, 0.018, 0.2622], ["O", "4e", 0.2623, 0.6907, 0.0329], ["O", "4e", 0.3426, 0.2191, 0.0389]], "relaxed_in": "r²SCAN+U (U = 2.7 eV on Mo)", "starting_structure": "a calculated one from the Materials Project"}, "values": {"infrared_active_lines": 33, "strongest_line_cm-1": 539, "its_intensity_km_per_mol": 1599, "total_intensity_km_per_mol": 11987, "highest_polar_longitudinal_frequency_cm-1": 736, "lines": [{"frequency_cm-1": 86, "symmetry": "Bu (⊥ b)", "relative_intensity": 4, "raman_active": false, "kinetic_energy": "Sr 49%, Er 42%"}, {"frequency_cm-1": 88, "symmetry": "Au (∥ b)", "relative_intensity": 1, "raman_active": false, "kinetic_energy": "Er 44%, Sr 43%"}, {"frequency_cm-1": 99, "symmetry": "Ag", "relative_intensity": null, "raman_active": true, "kinetic_energy": "Sr 87%"}, {"frequency_cm-1": 103, "symmetry": "Au (∥ b)", "relative_intensity": 5, "raman_active": false, "kinetic_energy": "Sr 74%, Mo 15%"}, {"frequency_cm-1": 107, "symmetry": "Bu (⊥ b)", "relative_intensity": 0, "raman_active": false, "kinetic_energy": "Mo 32%, Sr 28%, Er 24%"}, {"frequency_cm-1": 109, "symmetry": "Ag", "relative_intensity": null, "raman_active": true, "kinetic_energy": "Sr 52%, O 48%"}, {"frequency_cm-1": 109, "symmetry": "Au (∥ b)", "relative_intensity": 3, "raman_active": false, "kinetic_energy": "Sr 38%, Er 36%, Mo 17%"}, {"frequency_cm-1": 112, "symmetry": "Bg", "relative_intensity": null, "raman_active": true, "kinetic_energy": "Sr 94%"}, {"frequency_cm-1": 123, "symmetry": "Au (∥ b)", "relative_intensity": 3, "raman_active": false, "kinetic_energy": "Er 55%, Sr 20%, Mo 18%"}, {"frequency_cm-1": 124, "symmetry": "Bu (⊥ b)", "relative_intensity": 17, "raman_active": false, "kinetic_energy": "Sr 54%, O 24%, Er 17%"}, {"frequency_cm-1": 130, "symmetry": "Ag", "relative_intensity": null, "raman_active": true, "kinetic_energy": "Sr 92%"}, {"frequency_cm-1": 139, "symmetry": "Bg", "relative_intensity": null, "raman_active": true, "kinetic_energy": "Sr 57%, O 43%"}, {"frequency_cm-1": 139, "symmetry": "Au (∥ b)", "relative_intensity": 2, "raman_active": false, "kinetic_energy": "Sr 58%, Er 31%"}, {"frequency_cm-1": 141, "symmetry": "Bg", "relative_intensity": null, "raman_active": true, "kinetic_energy": "O 53%, Sr 47%"}, {"frequency_cm-1": 142, "symmetry": "Bu (⊥ b)", "relative_intensity": 7, "raman_active": false, "kinetic_energy": "Sr 57%, Er 21%"}, {"frequency_cm-1": 148, "symmetry": "Bg", "relative_intensity": null, "raman_active": true, "kinetic_energy": "Sr 85%"}, {"frequency_cm-1": 159, "symmetry": "Bg", "relative_intensity": null, "raman_active": true, "kinetic_energy": "O 93%", "motion": "turns MoO₆ groups"}, {"frequency_cm-1": 167, "symmetry": "Ag", "relative_intensity": null, "raman_active": true, "kinetic_energy": "Sr 60%, O 40%"}, {"frequency_cm-1": 171, "symmetry": "Au (∥ b)", "relative_intensity": 28, "raman_active": false, "kinetic_energy": "O 52%, Er 24%, Mo 21%"}, {"frequency_cm-1": 183, "symmetry": "Bu (⊥ b)", "relative_intensity": 57, "raman_active": false, "kinetic_energy": "O 48%, Er 23%"}, {"frequency_cm-1": 191, "symmetry": "Au (∥ b)", "relative_intensity": 0, "raman_active": false, "kinetic_energy": "O 52%, Mo 22%, Er 19%"}, {"frequency_cm-1": 192, "symmetry": "Bu (⊥ b)", "relative_intensity": 24, "raman_active": false, "kinetic_energy": "Er 53%, O 35%"}, {"frequency_cm-1": 203, "symmetry": "Au (∥ b)", "relative_intensity": 30, "raman_active": false, "kinetic_energy": "O 49%, Er 29%"}, {"frequency_cm-1": 205, "symmetry": "Bu (⊥ b)", "relative_intensity": 21, "raman_active": false, "kinetic_energy": "Er 36%, O 36%, Mo 22%"}, {"frequency_cm-1": 230, "symmetry": "Ag", "relative_intensity": null, "raman_active": true, "kinetic_energy": "O 97%", "motion": "turns MoO₆ groups"}, {"frequency_cm-1": 239, "symmetry": "Bu (⊥ b)", "relative_intensity": 13, "raman_active": false, "kinetic_energy": "O 83%", "motion": "bends MoO₆ groups"}, {"frequency_cm-1": 242, "symmetry": "Au (∥ b)", "relative_intensity": 5, "raman_active": false, "kinetic_energy": "O 76%, Mo 17%", "motion": "bends MoO₆ groups"}, {"frequency_cm-1": 251, "symmetry": "Au (∥ b)", "relative_intensity": 0, "raman_active": false, "kinetic_energy": "O 63%, Mo 23%", "motion": "bends MoO₆ groups"}, {"frequency_cm-1": 253, "symmetry": "Ag", "relative_intensity": null, "raman_active": true, "kinetic_energy": "O 97%", "motion": "turns MoO₆ groups"}, {"frequency_cm-1": 262, "symmetry": "Bu (⊥ b)", "relative_intensity": 6, "raman_active": false, "kinetic_energy": "O 74%, Mo 20%", "motion": "bends MoO₆ groups"}, {"frequency_cm-1": 276, "symmetry": "Bg", "relative_intensity": null, "raman_active": true, "kinetic_energy": "O 94%", "motion": "turns MoO₆ groups"}, {"frequency_cm-1": 283, "symmetry": "Ag", "relative_intensity": null, "raman_active": true, "kinetic_energy": "O 98%", "motion": "bends MoO₆ groups"}, {"frequency_cm-1": 286, "symmetry": "Au (∥ b)", "relative_intensity": 16, "raman_active": false, "kinetic_energy": "O 90%", "motion": "bends MoO₆ groups"}, {"frequency_cm-1": 311, "symmetry": "Bu (⊥ b)", "relative_intensity": 23, "raman_active": false, "kinetic_energy": "O 60%, Mo 33%", "motion": "bends MoO₆ groups"}, {"frequency_cm-1": 323, "symmetry": "Au (∥ b)", "relative_intensity": 48, "raman_active": false, "kinetic_energy": "Mo 56%, O 38%", "motion": "bends MoO₆ groups"}, {"frequency_cm-1": 329, "symmetry": "Bg", "relative_intensity": null, "raman_active": true, "kinetic_energy": "O 99%", "motion": "bends MoO₆ groups"}, {"frequency_cm-1": 333, "symmetry": "Bu (⊥ b)", "relative_intensity": 62, "raman_active": false, "kinetic_energy": "O 56%, Mo 39%", "motion": "bends MoO₆ groups"}, {"frequency_cm-1": 347, "symmetry": "Bu (⊥ b)", "relative_intensity": 56, "raman_active": false, "kinetic_energy": "O 63%, Mo 35%", "motion": "bends MoO₆ groups"}, {"frequency_cm-1": 373, "symmetry": "Bu (⊥ b)", "relative_intensity": 3, "raman_active": false, "kinetic_energy": "O 63%, Mo 29%", "motion": "bends MoO₆ groups"}, {"frequency_cm-1": 380, "symmetry": "Bg", "relative_intensity": null, "raman_active": true, "kinetic_energy": "O 99%", "motion": "bends MoO₆ groups"}, {"frequency_cm-1": 380, "symmetry": "Au (∥ b)", "relative_intensity": 0, "raman_active": false, "kinetic_energy": "O 65%, Mo 27%", "motion": "bends MoO₆ groups"}, {"frequency_cm-1": 391, "symmetry": "Ag", "relative_intensity": null, "raman_active": true, "kinetic_energy": "O 100%", "motion": "bends MoO₆ groups"}, {"frequency_cm-1": 394, "symmetry": "Ag", "relative_intensity": null, "raman_active": true, "kinetic_energy": "O 100%", "motion": "bends MoO₆ groups"}, {"frequency_cm-1": 419, "symmetry": "Bg", "relative_intensity": null, "raman_active": true, "kinetic_energy": "O 100%", "motion": "bends MoO₆ groups"}, {"frequency_cm-1": 435, "symmetry": "Au (∥ b)", "relative_intensity": 5, "raman_active": false, "kinetic_energy": "O 83%", "motion": "bends MoO₆ groups"}, {"frequency_cm-1": 509, "symmetry": "Bu (⊥ b)", "relative_intensity": 37, "raman_active": false, "kinetic_energy": "O 96%", "motion": "stretches Mo–O antisymmetrically"}, {"frequency_cm-1": 511, "symmetry": "Au (∥ b)", "relative_intensity": 29, "raman_active": false, "kinetic_energy": "O 91%", "motion": "stretches Mo–O antisymmetrically"}, {"frequency_cm-1": 516, "symmetry": "Bu (⊥ b)", "relative_intensity": 68, "raman_active": false, "kinetic_energy": "O 96%", "motion": "stretches Mo–O antisymmetrically"}, {"frequency_cm-1": 521, "symmetry": "Au (∥ b)", "relative_intensity": 62, "raman_active": false, "kinetic_energy": "O 92%", "motion": "stretches Mo–O antisymmetrically"}, {"frequency_cm-1": 523, "symmetry": "Ag", "relative_intensity": null, "raman_active": true, "kinetic_energy": "O 100%", "motion": "stretches Mo–O antisymmetrically"}, {"frequency_cm-1": 537, "symmetry": "Au (∥ b)", "relative_intensity": 12, "raman_active": false, "kinetic_energy": "O 91%", "motion": "stretches Mo–O antisymmetrically"}, {"frequency_cm-1": 539, "symmetry": "Bu (⊥ b)", "relative_intensity": 100, "raman_active": false, "kinetic_energy": "O 94%", "motion": "stretches Mo–O antisymmetrically"}, {"frequency_cm-1": 549, "symmetry": "Bg", "relative_intensity": null, "raman_active": true, "kinetic_energy": "O 100%", "motion": "stretches Mo–O antisymmetrically"}, {"frequency_cm-1": 583, "symmetry": "Ag", "relative_intensity": null, "raman_active": true, "kinetic_energy": "O 100%", "motion": "stretches Mo–O antisymmetrically"}, {"frequency_cm-1": 692, "symmetry": "Bg", "relative_intensity": null, "raman_active": true, "kinetic_energy": "O 99%", "motion": "stretches Mo–O antisymmetrically"}, {"frequency_cm-1": 763, "symmetry": "Bg", "relative_intensity": null, "raman_active": true, "kinetic_energy": "O 100%", "motion": "stretches Mo–O"}, {"frequency_cm-1": 790, "symmetry": "Ag", "relative_intensity": null, "raman_active": true, "kinetic_energy": "O 100%", "motion": "stretches Mo–O symmetrically"}]}, "ground_state": {"method": "r²SCAN+U", "program": "our DFT code", "energy_above_hull_meV_per_atom": 0, "magnetic_order_without_4f_moments": "ferromagnetic"}, "notes_on_the_results": {"notes": ["The Born charges, as means over directions and each element's atoms, are 2.50 for Sr, 4.74 for Er, 6.46 for Mo and −2.70 for O. A line's dipole needn't follow from the mean Born charges, since their principal values run from −4.75 to −1.61 for O."]}, "run_times": {"this_property": ["Our DFT code, r²SCAN+U finite-difference Γ-point phonons with their ground state (20 atoms, 90 k-points, spin-polarised): 26 min on 16 vCPUs (AMD EPYC).", "Our DFT code, r²SCAN+U single point with Berry-phase polarisation, 31 runs (20 atoms, 245 k-points, spin-polarised): 30 s to 1.9 min each on 16 vCPUs (AMD EPYC), summing to 44 min.", "Our DFT code, HSE06 single point (20 atoms, 36 k-points, spin-polarised): 5.1 min on 16 vCPUs (AMD EPYC).", "Our DFT code, HSE06 DFPT permittivity and Born charges with their ground state (20 atoms, 36 k-points, 144-point k-mesh for the field's response in a reduced basis, 2×2×2 k-mesh for the exact exchange in that response, spin-polarised): 92 min on 32 vCPUs (AMD EPYC).", "Together these used 69 vCPU-hours."]}}